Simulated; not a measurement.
{"formula": "Rh5Ir2Pt", "space_group": "I4/mmm", "property": "optical response and colour of a metal", "method": {"name": "r²SCAN", "program": "dft", "known_error": "In our tests on 21 metals, its reflectance near 633 nm missed the measured one by 4 percentage points in the median, but by 19 to 28 in copper, TiN and AuAl₂, and in an earlier test by 38 in VN."}, "notes": ["The spectrum is that of independent particles, without local fields or spin–orbit coupling. The free electrons' damping isn't calculated, but taken as 0.1 eV. The transitions between bands are smeared by 0.1 eV, and their lifetimes, which would smooth peaks and dips, are left out.", "A reflectance is a flat surface's at normal incidence, and the colour is that of its mirror reflection in daylight. They and ε are means over polarisations. The film is free-standing and has that mean ε, and the sunlight is AM1.5G. The sphere is far smaller than the wavelength, and a value for a range is a mean over photon energy.", "The lowest plasmon is taken as the first energy at which ε₁ rises through zero with an ε₂ under 2, or under 5 if that zero is sharp. The strongest peak of energy loss can lie far higher. Over 8 eV ε₁ often grazes zero, so the plasmon can be many eV wide, and another zero could have counted. Its energy hasn't been tested against measurement."], "structure": {"cell": {"a": 3.825, "c": 15.341}, "sites": [["Rh", "2a", 0, 0, 0], ["Rh", "8g", 0, 0.5, 0.1276], ["Ir", "4e", 0, 0, 0.2506], ["Pt", "2b", 0, 0, 0.5]], "relaxed_in": "r²SCAN", "starting_structure": "a calculated one from the Alexandria database"}, "values": {"unscreened_plasma_energy_of_free_electrons_eV": 7.91, "least_unscreened_plasma_energy_over_polarisations_eV": 7.28, "polarisation_of_plasmon_and_onset": "across c", "lowest_plasmon_eV": 22.51, "interband_onset_eV": null, "reflectance_percent": {"450 nm": 77, "550 nm": 81, "633 nm": 81, "650 nm": 81}, "permittivity_at_633_nm": {"ε1": -35, "ε2": 34}, "interband_ε2": {"0.5 eV": 235, "0.75 eV": 89, "1 eV": 59, "1.25 eV": 49, "1.5 eV": 44, "2 eV": 32, "3 eV": 15, "5 eV": 4.0}, "plasmonic_quality_−ε1/ε2_at_633_nm": 1.0, "colour_CIELAB": {"L*": 92, "a*": -1, "b*": 3, "C*": 3}, "sunlight_absorbed_by_an_opaque_piece_percent": 17, "daylight_through_a_10_nm_film_percent": 10, "width_of_hyperbolic_range_eV": 0.0, "absorption_of_a_small_sphere_in_water_um2_per_um3": {"400 to 700 nm": 6.7, "700 to 1350 nm": 1.5}, "mean_interband_ε2_from_800_to_2500_nm": 77}, "ground_state": {"method": "r²SCAN", "program": "dft", "energy_above_hull_meV_per_atom": 1, "magnetic_order": "none"}, "notes_on_the_results": {"notes": ["The free electrons' plasma energy is 7.91 eV (8.2 across c and 7.3 along c). The plasmon is given for light polarised across c, where the crystal conducts best. That polarisation's ε₁ first rises through zero at 8.92 eV, but with an ε₂ of 2.1 that is too damped to count as a plasmon. With such a loss a zero counts only if its width is under a fifth of its energy, and this one's width is 4.30 eV. The lowest zero that is sharp, or has little loss, is the plasmon at 22.51 eV.", "For light polarised across c, the ε₂ of the transitions between bands is already over 1 at 0.3 eV, the lowest energy that is looked at, so no onset is given. A clear window, in which it stays under 1 just above the plasmon, is looked for only where the plasmon lies under 5 eV.", "The absorption of a small sphere of it in water has no strong, clear peak between 0.5 and 5 eV, but rises to 82 μm² per μm³ by 5 eV. The sphere's plasmon needs ε₁ near −3.5 and a small ε₂."]}, "run_times": {"this_property": ["r²SCAN single point with independent-particle optics (8 atoms, 512 k-points, 149 bands, k·p interpolation between the k-points): 1.8 min on 4 vCPUs (AMD EPYC)."]}}